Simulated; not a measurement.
{"series": "Al on In's site in different crystals", "what_changes": "the host, in order of its band gap", "about": "These values are gathered from the members' own records, and the series may have further members that aren't given here. A pair of members is compared in the methods that have both. The methods disagree on it if two put it in opposite orders, each by more than any stated margin, and it's otherwise too close to tell if one is within that margin. Signs are counted likewise. A percentage is null where the mean size is within the margin. Agreement between methods doesn't show that they're right.", "quantities": [{"quantity": "formation energy from the elements at 0 K, with the Fermi level in mid-gap, in eV", "methods_and_checks": ["The guest comes from its element at 0 K, and any atom that it replaces returns to its own, so no compound limits their chemical potentials. The Fermi level is in the middle of HSE06's gap, and each method has its own lowest charge there. The elements have r²SCAN's structures and magnetic orders in each method, but for weak moments and moves worth under 0.05 eV, and any change that r²SCAN found in a larger supercell is added in each. Unless it's noted otherwise, the r²SCAN and rev-vdW-DF2 values are VASP's, shifted by our DFT code's difference from it on single points in r²SCAN. The HSE06 value comes from the same code and supercells as its levels, with no dispersion forces. The rev-vdW-DF2 value comes from single points in VASP on r²SCAN's structures and spins, at each charge within 0.5 eV of the lowest in r²SCAN. HSE06's and rev-vdW-DF2's formation energies haven't been checked against measurements."], "members": [{"member": "InN (P6_3mc)", "r²SCAN": -2.61, "HSE06": -2.6, "rev-vdW-DF2": -2.82}, {"member": "InSb (F-43m)", "r²SCAN+rVV10": -0.01, "HSE06": -0.1, "rev-vdW-DF2": -0.25}, {"member": "InAs (F-43m)", "r²SCAN+rVV10": -0.4, "HSE06": -0.48, "rev-vdW-DF2": -0.66}, {"member": "InP (F-43m)", "r²SCAN+rVV10": -0.65, "HSE06": -0.72, "rev-vdW-DF2": -0.92}, {"member": "In2O3 (Ia-3)", "r²SCAN": -2.82, "HSE06": -2.9, "rev-vdW-DF2": -3.22}], "agreement": {"margin": 0.1, "all methods": {"on_each_member's_sign": {"agree": 4, "disagree": 0, "too_close_to_tell": 1}, "on_each_pair's_order": {"agree": 10, "disagree": 0}}, "rev-vdW-DF2 against HSE06": {"on_each_member's_sign": {"agree": 4, "disagree": 0, "too_close_to_tell": 1}, "on_each_pair's_order": {"agree": 10, "disagree": 0}, "mean_difference": -0.214, "mean_absolute_difference_as_percent_of_the_mean_size": 15.7, "mean_absolute_difference_in_changes_between_members_as_percent_of_their_mean_size": 4.9}, "r²SCAN+rVV10 against HSE06": {"on_each_member's_sign": {"agree": 2, "disagree": 0, "too_close_to_tell": 1}, "on_each_pair's_order": {"agree": 3, "disagree": 0}, "mean_difference": 0.08, "mean_absolute_difference_as_percent_of_the_mean_size": 18.5, "mean_absolute_difference_in_changes_between_members_as_percent_of_their_mean_size": 3.2}, "r²SCAN against HSE06": {"on_each_member's_sign": {"agree": 2, "disagree": 0}, "on_each_pair's_order": {"agree": 1, "disagree": 0}, "mean_difference": 0.035, "mean_absolute_difference_as_percent_of_the_mean_size": 1.6, "mean_absolute_difference_in_changes_between_members_as_percent_of_their_mean_size": 30.0}}}]}